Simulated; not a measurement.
{"formula": "ZrTi3N4", "space_group": "Pm-3m", "property": "dilute substitutional solute", "of": {"solute": "Al"}, "method": {"name": "r²SCAN supercell, relaxed in a fixed cell and corrected for its strain", "program": "dft", "known_error": "In pure non-magnetic metals, plain r²SCAN missed 22 measured heats of solution by 0.13 eV on average and up to 0.5, 32 changes of volume by 0.6 Å³ and up to 3.8, with transition metals' the worst, and 18 bindings with a vacancy by 0.07 eV and up to 0.2, and all three heats at saturation were 0.3 to 0.7 eV too high; no compound was checked."}, "notes": ["One atom of Al took the place of one of Zr or Ti or N in a supercell of 72 atoms that repeats every 9.7 Å, and the atoms were relaxed in the fixed cell. Each of four unlike sites was calculated.", "An element's sites are numbered in the order in which the structure lists them."], "values": {"replaces": "Zr", "heat_of_solution_from_its_element_eV": -1.83, "chemical_potential_of_the_replaced_atom_for_that_heat_from_its_element_eV": -2.88, "heat_of_solution_at_saturation_eV": 0.4, "change_of_volume_Å3_per_solute_atom": -9.0, "strongest_binding_with_a_neighbouring_vacancy_that_is_not_rare_at_that_chemical_potential_eV": -0.21, "that_vacancy_is_of": "Ti"}, "structure": {"cell": {"a": 4.343}, "sites": [["Zr", "1a", 0, 0, 0], ["Ti", "3c", 0, 0.5, 0.5], ["N", "1b", 0.5, 0.5, 0.5], ["N", "3d", 0.5, 0, 0]], "relaxed_in": "r²SCAN", "starting_structure": "an ordered model of a disordered alloy, made by putting other elements into a structure from the Materials Project or the Crystallography Open Database and relaxing it with the learned potential PET-OMat"}, "ground_state": {"method": "r²SCAN", "program": "dft", "energy_above_hull_meV_per_atom": 74, "magnetic_order": "none"}, "notes_on_the_results": {"notes": ["Its heat of solution on Zr is −1.83 eV, counted from fcc Al (space group Fm-3m), so dissolving it gives off heat. By these energies the host lies above a mixture of other phases, and so can't grow in equilibrium. The conditions that those would set stand in for its growth, and of them the one that favours the solute most is taken, with a chemical potential, counted from the element at 0 K, of −2.88 eV for Zr, in equilibrium with N₂ gas at 1000 K and 1 bar and solid ZrN from our own calculations. The heat would be −1.10 eV on Ti, 4.29 eV on N1 and 6.35 eV on N2, in the growth that favours each. So those differences needn't be site preferences. The Al prefers the site of Zr to that of Ti by 0.73 eV where the host is grown poorest in Zr or Ti or N. At saturation the heat on Zr is 0.40 eV, with chemical potentials, counted from the elements at 0 K, of −0.39 eV for Al and −1.04 eV for Zr, in equilibrium with solid ZrN from our own calculations and solid AlN from the Materials Project. That heat depends on how stable solid ZrN really is, for which only a predicted structure was used. The higher the heat at saturation, the less dissolves. The host lies 74 meV per atom above its competing phases of other formulas, and is taken as level with them for the chemical potentials, which is a convention: setting them by the host and some of those phases could move a heat by many times that much.", "With the Al on Zr, relaxing moves the nearest atoms: 6 N by 0.13 Å inwards. The Al stays on the site, and as nearest neighbours has 6 N at 2.04 Å. By the cell's stress and the host's bulk modulus, each atom of Al would shrink the crystal by 9.0 Å³, or 88% of a mean atom's volume. For the fixed cell's strain, 0.06 eV has been taken off its energy there. For a large misfit, larger cells changed the heats by up to 0.2 eV in our three tests, and may change them by more. This state has no moments, and no run started with one on the solute.", "On Ti the Al would change the volume by −1.4 Å³, and has 6 N at 2.09 Å. On N1 it would change the volume by +12.9 Å³, and has 6 Ti at 2.38 Å. On N2 it would change the volume by +13.5 Å³, and has 4 Ti at 2.33 Å and 2 Zr at 2.35 Å.", "Its binding energy with a vacancy of Ti at 3.07 Å is −0.21 eV, so they repel. There the Al, which is on Zr, moves 0.09 Å towards the empty site. With other neighbours it is 0.17 eV for Zr at 4.34 Å, 0.00 eV for N1 at 3.76 Å and −0.30 eV for N2 at 2.17 Å. Each is counted from the solute and the vacancy in cells of their own, with every cell corrected for its strain. A lone vacancy takes −0.27 eV on Ti, 0.37 eV on Zr, 1.77 eV on N1 and 2.11 eV on N2, in the growth for which the heat of solution is given. With a cost under zero, by these energies the host would lose many such atoms in that growth, and a vacancy is rare only by comparison. The vacancies' order may differ at other chemical potentials. No other form of a vacancy was sought, such as one in which another element's atom has moved in or two neighbours have bonded, and that can be much cheaper. A kind that takes over 0.3 eV more than the cheapest is rare, and its binding doesn't count.", "No site between the atoms was calculated. Each cell without a vacancy was relaxed again after the Al had been pushed 0.3 Å off its place, so that no symmetry could hold it. That gained no more than 0.02 eV. The cells with a vacancy kept their starting symmetry. A lower form may still have been missed. Zero-point motion and the entropy of vibrations are left out."]}, "run_times": {"this_property": ["Choice of a supercell: 3 s on 16 vCPUs (AMD EPYC).", "r²SCAN single point, 4 runs: from 72 s (8 atoms, 1,944 k-points) to 4.5 min (71 atoms, 3×3×3 k-mesh, spin-polarised) on 4 vCPUs, summing to 11 min.", "r²SCAN single point, 23 runs: from 25 s (8 atoms, 1,944 k-points) to 25 min (71 atoms, 6×6×6 k-mesh) on 16 vCPUs, summing to 79 min.", "r²SCAN relaxation in a fixed cell, 24 runs (3×3×3 k-mesh): from 21 s (72 atoms, 4 steps) to 6.1 min (72 atoms, 5 steps) on 16 vCPUs, summing to 41 min.", "r²SCAN relaxation in a fixed cell, 4 runs (3×3×3 k-mesh): from 2.0 min (71 atoms, 6 steps) to 5.7 min (72 atoms, 4 steps) on 4 vCPUs (Intel Xeon), summing to 15 min.", "Together these used 34 vCPU-hours.", "Its runs, timed or not, include those on the perfect crystal, but not any shared ones behind its elements' energies and its competing phases."]}}